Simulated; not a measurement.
{"formula": "Cu2SiSe2S", "space_group": "Cmc2_1", "property": "piezoelectric response", "method": {"name": "r²SCAN, from the Berry phases and stresses of strained cells, the Born charges and the vibrations at Γ, at 0 K", "program": "dft", "known_error": "In our tests of r²SCAN on three crystals like wurtzite, d₃₃ was 2 to 20% from the measured one, and a soft crystal's coefficients, or those whose electrons' and atoms' parts largely cancel, can be much further off."}, "notes": ["The coefficients are the independent ones of one domain, in Voigt's notation, with x along a and y in the plane of a and b. e is for a held strain, and d for a free crystal.", "The remaining notes are on the crystal's structure and ground state.", "r²SCAN puts Cu's and Ag's filled d levels too high, so such a compound's gap is typically 0.6 to 1.1 eV too narrow, and can close."], "caution": "Some of these results are doubtful; see the notes after them.", "values": {"largest_longitudinal_e_C_per_m2": 0.31, "largest_longitudinal_d_pC_per_N": 2.0, "largest_shear_d_pC_per_N": 3.5, "size_of_hydrostatic_d_pC_per_N": 2.0, "largest_longitudinal_g_mV_m_per_N": 18.5, "largest_thickness_coupling_k2_percent": 0.6, "largest_shear_thickness_coupling_k2_percent": 0.4, "largest_clamped_film_e31f_C_per_m2": 0.2, "largest_harvesting_figure_GPa": 0.4, "e_C_per_m2": {"e15": -0.02, "e24": 0.09, "e31": -0.03, "e32": -0.14, "e33": -0.31}, "d_pC_per_N": {"d15": -0.6, "d24": 3.5, "d31": 0.9, "d32": -0.9, "d33": -2.0}, "elastic_constants_GPa": {"C11": 121, "C12": 58.6, "C13": 43.8, "C22": 125, "C23": 44.6, "C33": 155, "C44": 27.0, "C55": 30.2, "C66": 33.1}}, "structure": {"cell": {"a": 11.426, "b": 6.575, "c": 6.225}, "sites": [["Cu", "8b", 0.1508, 0.1731, 0], ["Si", "4a", 0, 0.3394, 0.4855], ["Se", "8b", 0.1636, 0.1768, 0.3826], ["S", "4a", 0, 0.3485, 0.8521]], "relaxed_in": "r²SCAN", "starting_structure": "a calculated one, made by putting other elements into a structure from the Materials Project or the Crystallography Open Database and relaxing it with the learned potential PET-OMat"}, "ground_state": {"method": "r²SCAN", "program": "dft", "energy_above_hull_meV_per_atom": 32, "magnetic_order": "none"}, "notes_on_the_results": {"notes": ["The longitudinal e is largest in size along c, at −0.31 C/m². Of that, −0.83 comes from the electrons with the atoms held, and +0.52 from the atoms' shifts.", "A plate's most nearly longitudinal thickness vibration has a coupling k² of up to 0.6%, with the plate's normal along c. Along it, the static permittivity with the cell held is 12.2, and the stiffness against stretching is 155 GPa. A shear thickness vibration's k² is up to 0.4%, with the normal along b. Its motion is along (x, y, z) = (0.00, 0.00, 1.00), with an e of 0.09 C/m² in size and a stiffness at zero field of 27.0 GPa. The static permittivity along that normal is 10.1.", "In a film that its substrate holds in the plane, the transverse coefficient e₃₁,f, which is the charge on its faces for a stretch in the plane, is up to 0.20 C/m² in size, with the film's normal along (x, y, z) = (0.00, 0.87, 0.48). With that normal, e₃₁,f is −0.20 C/m² for a stretch along (x, y, z) = (0.00, −0.48, 0.87), against 0.00 for one across that. Of the −0.20, −0.68 comes from the electrons with the atoms held, and +0.48 from the atoms' shifts. The harvesting figure e₃₁,f²/ε is up to 0.4 GPa, with the normal along (x, y, z) = (0.00, 0.88, 0.47), where the film's relative permittivity is 10.6.", "In size, the largest longitudinal d is 2.0 pC/N, along c. The largest voltage coefficient g of a plate with electrodes on its faces, which is d over the free crystal's permittivity, both along its normal, is 18.5 mV m/N, along c. The largest shear coefficient of any cut is 3.5 pC/N in size, with the field along b, and the shear in a plane that contains the field. The hydrostatic coefficient, which is the polarisation that an equal pressure on all sides gives, is 2.0 pC/N in size. For a field along the polar axis, in whichever sense gives the larger result, the least of the three principal strain coefficients is −0.9 pC/N.", "The electrons' and the atoms' parts largely cancel, so e and the figures that follow from it are rough.", "The remaining notes are on the crystal's structure and ground state.", "Another structure of this formula, one from our own calculations in space group Cc, lies 22 meV per atom below the crystal."]}, "run_times": {"this_property": ["r²SCAN DFPT Γ-point phonons, permittivity and Born charges with their ground state (12 atoms, 96 k-points, 392-point k-mesh for the density and further k-points of its own for the field's response): 94 s on 16 vCPUs (AMD EPYC).", "r²SCAN single point with Berry-phase polarisation, 7 runs (12 atoms, 150 k-points): 73 s to 1.8 min each on 4 vCPUs (AMD EPYC), summing to 10 min.", "Together these used 65 vCPU-minutes."]}}